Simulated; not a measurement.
{"formula": "CsScGe2Br8", "space_group": "P-3", "property": "spin–orbit splittings at the band edges", "method": {"name": "r²SCAN with spin–orbit coupling", "program": "dft", "known_error": "In our tests on 11 semiconductors with no atom heavier than tellurium, r²SCAN's split-off energies were typically 5% under the measured ones (in Carrier and Wei, arXiv:cond-mat/0403409), while its gaps are usually too narrow, and its spin splittings have had only one test against measurement (Sakano et al., arXiv:1205.3005)."}, "notes": ["The bands, and so the gap, were made self-consistent with spin–orbit coupling, with no atom moved.", "The crystal has an inversion, which with time reversal keeps every level twofold, so no band's spins are split.", "Coordinates of k are in the reciprocal axes of the conventional cell.", "The remaining notes are on the crystal's structure and ground state.", "The gap of a halide in r²SCAN+rVV10 is typically 25 to 35% too narrow, by our tests."], "values": {"r²SCAN_gap_without_the_coupling_eV": 2.76, "r²SCAN_gap_with_the_coupling_eV": 2.73, "valence_top_at": "near k = (0.23, −0.05, 0.46)", "conduction_bottom_at": "L", "valence_spin_splitting_meV": 0, "valence_spin_splitting_coefficient_α_eV_Å": 0, "conduction_spin_splitting_meV": 0, "conduction_spin_splitting_coefficient_α_eV_Å": 0}, "structure": {"cell": {"a": 7.034, "c": 9.008}, "sites": [["Cs", "1a", 0, 0, 0], ["Sc", "1b", 0, 0, 0.5], ["Ge", "2d", "1/3", "2/3", 0.3317], ["Br", "2d", "1/3", "2/3", 0.0628], ["Br", "6g", 0.0648, 0.3343, 0.669]], "relaxed_in": "r²SCAN+rVV10", "starting_structure": "a calculated one from the Alexandria database"}, "ground_state": {"method": "r²SCAN+rVV10", "program": "dft", "energy_above_hull_meV_per_atom": 34, "magnetic_order": "none"}, "notes_on_the_results": {"notes": ["Without the coupling, neither edge is a threefold level that lies clear of the other bands, so no split-off energy is given."]}, "run_times": {"this_property": ["r²SCAN single point, 2 runs (12 atoms): 13 s (24 k-points) and 20 s (108 k-points) on 4 vCPUs (Intel Xeon).", "r²SCAN single point with band energies, 2 runs (12 atoms, 24 k-points): 20 s (bands at 45 k-points) and 21 s (bands at 32 k-points) on 4 vCPUs (Intel Xeon).", "r²SCAN single point with band energies (12 atoms, 24 k-points, bands at 51 k-points): 10 s on 16 vCPUs (Intel Xeon).", "r²SCAN+SOC single point with band energies (12 atoms, 24 k-points, with a search for the band edges over many further k-points): 17 s on 16 vCPUs (Intel Xeon).", "Together these used 12 vCPU-minutes."]}}